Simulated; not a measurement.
{"material": "amorphous SiO₂/largely crystalline HfO₂ with an oxide layer of 50% Be and 50% La, at 3.6×10¹⁴ cations/cm²", "family": "thinner and thicker dipole layers between amorphous silica and largely crystalline hafnia", "design": {"dopant": "La", "codopant": "Be", "share": 50, "cations": 4}, "added_cations_1e14_per_cm2": {"Be": 1.81, "La": 1.81}, "method": "Learned potentials made this structure. NEP89 quenched the two films, and PET-MAD relaxed them, and then, with every mass set to 25 u, melted the middle of the stack at 5000 K, held it at 3200 K for 4.5 ps, cooled it to 1400 K in 9 ps and then to 100 K, and relaxed it. r²SCAN at 500 eV (PAW, Γ point, dipole correction) then relaxed it for up to 12 steps, towards 0.12 eV/Å. Atoms tagged 0 stayed where the potentials put them, and those tagged 2 moved as one body. The undoped stacks' and crystalline oxides' values were calculated beforehand in the DFT code, with the same PAW files. A threshold shift is the vacuum step of a blank, which is the same stack with a layer of HfO₂, less this stack's. The blank's layer has as many cations as this one. What HSE06 adds to the blank is taken from a blank with eight. No cell was tested for whether bonds still join the silica to the hafnia.", "check_against_measurements": "At this dose the method failed its check. With La, Al and Y, mean shifts from the blank were 0.165 V off, where predicting no shift gives 0.166, though the three came out in the measured order. From the stack with no layer, which wasn't the check's zero, they were 0.05 V off. The measured values were interpolated or scaled from other doses, and the other elements and quantities are unchecked at this one. No measured shift was compared for Be. Measured with La alone, in other stacks: −55 mV for each 10¹⁴/cm² (Suarez-Segovia et al., IEEE Electron Device Letters), and −0.35 V from a cap of unknown dose (Sato et al., VLSI Symposium 2008).", "limits": "There is no silicon channel, gate metal or fixed charge, and the layer was put at the interface by hand. The potentials have no explicit long-range electrostatics. PET-MAD's energies favour large dipoles more than r²SCAN's do, so it probably exaggerates differences between layers. The slab's free faces can set its gap. The melt's height is fixed by an assumed volume for each oxide, which the added thickness mostly repeats.", "note": "This is one small glass. Its step scatters from glass to glass by 0.6 to 1.2 V, depending on the layer, so only the mean of many is a prediction. A state's shares are as the DFT code divides it among the atoms, and another division would give other shares.", "zero_of_the_shifts": "The blank only adds HfO₂ to HfO₂, which should shift nothing, yet its vacuum step lies 0.21 ± 0.05 V from that of the stack with no layer, for an unknown cause. So the zero of these shifts is unsure by about that much, and those from the blank were mostly more negative than the measured ones.", "threshold_shift_of_all_cells_V": {"mean": -0.301, "standard_error": 0.077, "cells": 127, "mean_from_the_stack_with_no_layer": -0.089}, "r2SCAN": {"vacuum_step_hafnia_less_silica_eV": -0.944, "slab_gap_eV": 3.979, "highest_filled_state_shares": {"O": 0.92, "Si": 0.0, "Hf": 0.04, "La": 0.0, "Be": 0.03}, "lowest_empty_state_shares": {"O": 0.34, "Si": 0.01, "Hf": 0.2, "La": 0.45, "Be": 0.0}, "threshold_shift_V": -0.306, "largest_force_left_eV_per_angstrom": 0.04, "dopants": {"Be": {"effective_coordination_number": 3.72, "oxygen_bond_angstrom": 1.619, "share_of_its_oxygens_on_Si": 0.14, "share_of_its_oxygens_on_Hf": 1.0}, "La": {"effective_coordination_number": 5.28, "oxygen_bond_angstrom": 2.399, "share_of_its_oxygens_on_Si": 0.44, "share_of_its_oxygens_on_Hf": 0.67}}, "Si_O_Si_bridges": 43, "oxygens_on_one_Si": 10, "O_O_bonds": 0}, "structure_from_the_learned_potentials": {"cell_angstrom": [10.5, 10.5, 27.0], "elements": "O O Si O O O O O O Si Si Si Si O O Si O Si O O O Si Si O O Si O O Si O O O O Si O Si Si O O Si O O O O O O O O Si O O O Si O O O O Si Si Si Si O Si Si O O O O O Si O O Hf O O Hf O Hf Hf O O O Hf Hf O O Hf O Hf O Hf O O O Hf O Hf O O O O O Hf O O O O O O O O O O O O O O O O Hf O O Hf Hf O O O Hf O O Hf Hf O O O Hf O O Hf Hf O Hf Hf Hf La O O O O La Be O Be", "tags": "110010010100100011101110111010101001111001101001011001010110000100111010212121212121211122222212111112212222111211112111111211222211222212212122111111111", "positions_angstrom": [[4.815, 2.49, 12.619], [4.404, 8.668, 9.696], [0.344, 5.976, 6.047], [9.718, 9.804, 5.235], [3.469, 4.218, 10.16], [4.152, 6.838, 7.734], [7.251, 0.693, 5.12], [6.371, 4.043, 10.929], [0.529, 8.757, 7.354], [8.474, 9.467, 10.383], [0.458, 9.596, 8.726], [3.5, 6.407, 6.307], [5.716, 8.673, 13.508], [6.832, 5.11, 6.597], [0.654, 3.058, 7.778], [5.507, 4.121, 6.465], [7.23, 10.205, 9.618], [7.988, 7.239, 12.547], [7.777, 5.482, 9.025], [6.113, 8.684, 7.739], [2.962, 2.155, 8.528], [4.161, 3.076, 9.172], [6.96, 5.447, 10.436], [4.323, 5.068, 5.85], [6.66, 7.327, 13.48], [0.7, 9.784, 11.588], [8.026, 5.804, 11.67], [5.189, 3.599, 7.973], [1.361, 2.038, 8.76], [5.562, 2.706, 5.593], [4.825, 8.534, 12.138], [8.28, 10.356, 7.323], [7.206, 1.715, 11.777], [6.818, 10.139, 8.006], [4.544, 0.043, 5.203], [0.958, 2.191, 11.825], [2.806, 5.231, 11.329], [3.217, 0.879, 14.204], [9.488, 9.027, 9.229], [5.759, 1.071, 5.757], [3.595, 9.379, 7.354], [1.204, 8.878, 12.816], [2.147, 2.876, 12.713], [9.48, 6.137, 6.976], [10.001, 2.599, 12.364], [8.721, 3.647, 7.327], [3.735, 7.748, 5.345], [1.272, 9.315, 10.12], [0.486, 8.895, 5.72], [1.019, 2.513, 10.249], [9.545, 10.172, 11.495], [1.92, 6.02, 6.524], [4.563, 8.34, 8.158], [5.047, 2.063, 10.084], [1.916, 9.595, 5.275], [5.812, 6.58, 10.5], [0.292, 7.362, 5.15], [4.572, 7.58, 10.866], [3.484, 2.358, 13.51], [8.717, 0.44, 5.852], [3.476, 9.358, 5.726], [0.119, 4.393, 5.568], [10.071, 3.192, 6.562], [5.896, 2.538, 11.389], [9.642, 1.796, 5.85], [0.574, 0.648, 8.35], [9.331, 7.107, 13.398], [1.42, 0.662, 11.948], [3.531, 5.183, 12.809], [8.234, 5.179, 7.464], [7.863, 8.322, 11.338], [5.866, 0.78, 7.353], [6.768, 5.936, 20.354], [4.426, 8.622, 14.553], [5.019, 7.05, 20.063], [3.083, 5.471, 14.709], [6.766, 4.564, 21.826], [4.932, 4.803, 17.686], [1.52, 3.273, 21.454], [8.381, 7.433, 16.85], [3.27, 4.564, 21.825], [10.414, 0.236, 18.158], [8.519, 8.523, 21.45], [8.115, 0.892, 13.37], [1.522, 9.778, 19.867], [3.558, 3.26, 14.879], [10.16, 1.201, 16.324], [8.876, 2.593, 17.058], [3.268, 5.936, 20.351], [3.268, 9.814, 21.826], [10.269, 0.69, 20.35], [10.269, 4.566, 21.826], [3.269, 2.123, 21.88], [6.769, 7.373, 21.879], [1.761, 9.397, 17.825], [1.52, 4.528, 19.87], [1.633, 4.286, 17.704], [10.288, 5.224, 18.026], [1.204, 5.145, 11.583], [6.739, 9.913, 13.583], [6.889, 8.549, 18.519], [8.517, 4.528, 19.871], [8.519, 3.272, 21.453], [0.172, 8.238, 17.606], [10.269, 2.125, 21.878], [3.268, 7.372, 21.876], [5.019, 1.801, 20.063], [10.269, 7.376, 21.878], [5.826, 8.13, 16.51], [3.199, 0.466, 18.17], [1.282, 2.413, 16.793], [8.517, 9.778, 19.866], [6.446, 3.519, 17.141], [4.497, 5.982, 15.985], [8.944, 4.966, 15.531], [8.398, 10.493, 16.457], [8.518, 7.052, 20.062], [3.123, 5.641, 18.264], [6.72, 5.854, 18.104], [6.958, 1.648, 16.569], [1.641, 10.26, 15.939], [6.662, 0.618, 18.312], [8.756, 9.155, 17.89], [6.768, 0.687, 20.353], [5.083, 0.725, 16.335], [3.592, 3.257, 17.503], [10.268, 9.816, 21.819], [1.52, 8.523, 21.45], [5.018, 9.774, 19.869], [1.52, 1.804, 20.063], [8.405, 4.565, 17.349], [3.217, 1.616, 16.368], [5.02, 4.526, 19.868], [6.77, 2.123, 21.879], [6.769, 9.814, 21.825], [5.019, 8.52, 21.452], [9.864, 0.842, 14.416], [8.518, 1.804, 20.062], [3.268, 0.687, 20.354], [2.473, 9.282, 14.302], [1.518, 7.053, 20.061], [5.261, 9.631, 17.774], [10.268, 5.938, 20.354], [5.02, 3.272, 21.452], [10.267, 6.869, 15.719], [1.487, 5.009, 15.814], [3.456, 8.494, 17.184], [7.287, 2.026, 14.653], [3.204, 6.742, 10.853], [9.926, 4.778, 12.902], [4.448, 7.689, 16.077], [2.164, 7.343, 14.777], [6.894, 7.396, 17.407]]}, "structure_after_r2SCAN": {"cell_angstrom": [10.5, 10.5, 27.0], "elements": "O O Si O O O O O O Si Si Si Si O O Si O Si O O O Si Si O O Si O O Si O O O O Si O Si Si O O Si O O O O O O O O Si O O O Si O O O O Si Si Si Si O Si Si O O O O O Si O O Hf O O Hf O Hf Hf O O O Hf Hf O O Hf O Hf O Hf O O O Hf O Hf O O O O O Hf O O O O O O O O O O O O O O O O Hf O O Hf Hf O O O Hf O O Hf Hf O O O Hf O O Hf Hf O Hf Hf Hf La O O O O La Be O Be", "tags": "110010010100100011101110111010101001111001101001011001010110000100111010212121212121211122222212111112212222111211112111111211222211222212212122111111111", "positions_angstrom": [[5.15, 2.359, 12.516], [4.42, 8.625, 9.71], [0.344, 5.976, 6.047], [9.718, 9.804, 5.235], [3.524, 4.14, 10.122], [4.152, 6.838, 7.734], [7.251, 0.693, 5.12], [6.489, 3.965, 10.781], [0.529, 8.757, 7.354], [8.51, 9.441, 10.354], [0.458, 9.596, 8.726], [3.5, 6.407, 6.307], [5.99, 8.699, 13.413], [6.832, 5.11, 6.597], [0.654, 3.058, 7.778], [5.507, 4.121, 6.465], [7.237, 10.166, 9.622], [8.168, 7.165, 12.467], [7.814, 5.53, 9.003], [6.113, 8.684, 7.739], [2.998, 2.097, 8.495], [4.212, 2.998, 9.152], [7.012, 5.42, 10.41], [4.323, 5.068, 5.85], [6.85, 7.308, 13.396], [0.829, 9.666, 11.542], [8.09, 5.715, 11.64], [5.189, 3.599, 7.973], [1.393, 2.029, 8.733], [5.562, 2.706, 5.593], [4.886, 8.492, 12.162], [8.28, 10.356, 7.323], [7.507, 1.678, 11.569], [6.818, 10.139, 8.006], [4.544, 0.043, 5.203], [1.178, 2.084, 11.782], [2.941, 5.13, 11.332], [3.588, 0.764, 14.05], [9.49, 9.043, 9.176], [5.759, 1.071, 5.757], [3.595, 9.379, 7.354], [1.39, 8.767, 12.739], [2.447, 2.701, 12.592], [9.48, 6.137, 6.976], [10.21, 2.397, 12.385], [8.721, 3.647, 7.327], [3.735, 7.748, 5.345], [1.31, 9.194, 10.05], [0.486, 8.895, 5.72], [1.096, 2.504, 10.231], [9.658, 10.082, 11.468], [1.92, 6.02, 6.524], [4.563, 8.34, 8.158], [5.161, 1.974, 9.995], [1.916, 9.595, 5.275], [5.851, 6.534, 10.515], [0.292, 7.362, 5.15], [4.609, 7.527, 10.872], [3.807, 2.247, 13.369], [8.717, 0.44, 5.852], [3.476, 9.358, 5.726], [0.119, 4.393, 5.568], [10.071, 3.192, 6.562], [6.137, 2.431, 11.228], [9.642, 1.796, 5.85], [0.574, 0.648, 8.35], [9.527, 7.009, 13.278], [1.6, 0.54, 11.796], [3.892, 5.038, 12.66], [8.234, 5.179, 7.464], [7.996, 8.207, 11.234], [5.866, 0.78, 7.353], [7.296, 5.791, 20.15], [4.81, 8.678, 14.56], [5.547, 6.904, 19.859], [3.512, 5.365, 14.557], [7.294, 4.418, 21.622], [5.446, 4.688, 17.479], [2.048, 3.127, 21.25], [8.874, 7.308, 16.639], [3.797, 4.418, 21.621], [10.912, 0.086, 17.961], [9.047, 8.377, 21.246], [8.548, 0.862, 13.153], [2.049, 9.632, 19.663], [3.93, 3.158, 14.72], [10.663, 1.036, 16.127], [9.401, 2.471, 16.84], [3.795, 5.791, 20.147], [3.796, 9.668, 21.622], [10.797, 0.544, 20.146], [10.796, 4.42, 21.623], [3.797, 1.977, 21.676], [7.297, 7.227, 21.675], [2.267, 9.237, 17.643], [2.048, 4.382, 19.666], [2.139, 4.139, 17.522], [10.791, 5.077, 17.849], [1.383, 4.99, 11.766], [7.053, 9.906, 13.344], [7.399, 8.414, 18.33], [9.045, 4.382, 19.667], [9.047, 3.127, 21.249], [0.675, 8.084, 17.422], [10.797, 1.979, 21.674], [3.796, 7.227, 21.672], [5.547, 1.656, 19.859], [10.797, 7.23, 21.674], [6.318, 7.987, 16.328], [3.711, 0.324, 17.964], [1.783, 2.268, 16.606], [9.045, 9.632, 19.662], [6.973, 3.402, 16.951], [4.965, 5.869, 15.787], [9.44, 4.831, 15.324], [8.876, 10.371, 16.284], [9.046, 6.906, 19.858], [3.638, 5.494, 18.07], [7.24, 5.729, 17.906], [7.462, 1.537, 16.375], [2.069, 10.064, 15.752], [7.18, 0.49, 18.112], [9.249, 9.019, 17.694], [7.296, 0.541, 20.149], [5.598, 0.624, 16.137], [4.12, 3.13, 17.308], [10.796, 9.67, 21.615], [2.048, 8.377, 21.246], [5.546, 9.629, 19.665], [2.048, 1.659, 19.859], [8.922, 4.424, 17.173], [3.726, 1.498, 16.206], [5.548, 4.38, 19.664], [7.297, 1.977, 21.675], [7.297, 9.668, 21.621], [5.547, 8.375, 21.248], [10.279, 0.612, 14.244], [9.046, 1.658, 19.858], [3.796, 0.541, 20.15], [2.855, 9.194, 14.069], [2.046, 6.907, 19.857], [5.775, 9.502, 17.573], [10.796, 5.792, 20.15], [5.548, 3.126, 21.248], [10.767, 6.796, 15.508], [1.944, 4.93, 15.683], [3.962, 8.318, 17.099], [7.792, 2.016, 14.465], [3.242, 6.681, 10.876], [9.933, 4.6, 12.918], [4.91, 7.583, 15.938], [2.636, 7.25, 14.569], [7.396, 7.261, 17.217]]}, "run_times": ["melt and quench of 2 cells with the learned potential PET-MAD, 64 runs (153 atoms): 1,815 to 4,744 s each on 4 vCPUs (AMD EPYC, Intel Xeon).", "r²SCAN relaxation, 127 runs (153 atoms): 96 to 649 s each on 16 vCPUs (AMD EPYC, Intel Xeon).", "HSE06 single point, 4 runs (153 atoms): 370 to 755 s each on 16 vCPUs (AMD EPYC, Intel Xeon)."]}